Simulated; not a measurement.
{"formula": "Ba5Bi2O2", "space_group": "P4/mmm", "property": "band gap", "method": {"name": "HSE06, without phonons or spin–orbit coupling, but for the values that name the coupling", "program": "dft", "known_error": "In our tests on 56 compounds of Tl, Pb or Bi, HSE06 without spin–orbit coupling missed the measured gap by 0.5 eV on average, and was usually too wide."}, "notes": ["The change that spin–orbit coupling makes to the gap is from HSE06 made self-consistent with it.", "The gap with the coupling is the one to compare with measurement.", "In our tests on 16 gaps under 4 eV, HSE06 with the coupling was 0.2 eV narrower than measured on average, and it can be 1 eV narrower in an ionic crystal."], "caution": "Some of these results are doubtful; see the notes after them.", "values": {"band_gap_eV": 0.71, "gap_type": "direct", "valence_top_at": "Γ", "conduction_bottom_at": "Γ", "least_direct_gap_eV": 0.71, "band_gap_with_spin_orbit_eV": 0.15, "least_direct_gap_with_spin_orbit_eV": 0.15}, "structure": {"cell": {"a": 5.362, "c": 10.604}, "sites": [["Ba", "1a", 0, 0, 0], ["Ba", "4i", 0, 0.5, 0.2801], ["Bi", "1c", 0.5, 0.5, 0], ["Bi", "1d", 0.5, 0.5, 0.5], ["O", "2g", 0, 0, 0.2409]], "relaxed_in": "r²SCAN+rVV10", "starting_structure": "a calculated one from the Alexandria database"}, "ground_state": {"method": "r²SCAN+rVV10", "program": "dft", "energy_above_hull_meV_per_atom": 42, "band_gap_eV": 0.48, "band_gap_with_spin_orbit_eV": 0.0, "magnetic_order": "none"}, "notes_on_the_results": {"notes": ["In so narrow a gap the coupling may have inverted the bands, which this calculation doesn't check."]}, "run_times": {"this_property": ["HSE06 single point with band energies, 3 runs (9 atoms): from 23 s (32 k-points, bands at 1 k-point) to 73 s (75 k-points, bands at 2 k-points) on 16 vCPUs (AMD EPYC), summing to 2.4 min.", "HSE06+SOC single point (9 atoms, 32 k-points): 4.3 min on 16 vCPUs (AMD EPYC).", "HSE06+SOC single point with band energies, 2 runs (9 atoms, 32 k-points, bands at 3 k-points): 16 to 23 min each on 16 vCPUs (AMD EPYC).", "Together these used 12 vCPU-hours."]}}